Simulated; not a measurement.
{"series": "recombinative desorption, as the reaction changes (crystal: Si; face: (001)-2×1; cover of the other sites: H; site: the two atoms of one dimer; a guest atom: with one Ga atom in the nearest like top site that isn't bonded to the site)", "what_changes": "the reaction", "about": "These values are gathered from the members' own records, and the series may have further members that aren't given here. A pair of members is compared in the methods that have both. The methods disagree on it if two put it in opposite orders, each by more than any stated margin, and it's otherwise too close to tell if one is within that margin. Signs are counted likewise. A percentage is null where the mean size is within the margin. Agreement between methods doesn't show that they're right.", "quantities": [{"quantity": "the barrier from the lowest earlier minimum on the surface to the saddle, in eV", "methods_and_checks": ["Plane-wave PAW DFT on slabs in the DFT code, with no zero-point terms. A learned potential proposed the structures, r²SCAN+rVV10 converged them, and any other method is a single point on those. This sort of step missed our check against measurements. Against 6 measured barriers to the desorption of H₂ from Si, Ge and diamond, and of HCl and HBr from Ge, with zero-point terms added and the lowest of our mechanisms for each, r²SCAN+rVV10 was off by 0.33 eV on average (15% of their mean size), and too high in 4. On the same structures the error was 0.34 eV (15%) in HSE06-D3(BJ), 0.43 eV (19%) in rev-vdW-DF2, 0.49 eV (21%) in RPBE. Of 8 differences over 0.3 eV between those cases, r²SCAN+rVV10 had the right sign in 8, and was off by 0.63 eV (39%) on average. Most of the references rest on desorption peaks with an assumed prefactor, and are uncertain by about 15%. The largest misses, on diamond, are each for one mechanism. RPBE has no dispersion term, so can put a state that dispersion binds, as it does a large adsorbed molecule, far too high. The methods' agreement is therefore also counted without it."], "members": [{"member": "Cl* + H* → HCl(g), at the two atoms of one dimer (Si–Cl and Si–H)", "note": "Its own record lists a doubt. Its saddle is very loose, or another motion's.", "r²SCAN+rVV10": 2.81, "HSE06-D3(BJ)": 2.71, "rev-vdW-DF2": 2.55, "RPBE": 2.51}, {"member": "H* + H* → H₂(g), at the two atoms of one dimer (Si–H and Si–H)", "r²SCAN+rVV10": 2.67, "HSE06-D3(BJ)": 2.63, "rev-vdW-DF2": 2.5, "RPBE": 2.52}], "agreement": {"margin": 0.03, "all methods but RPBE": {"on_each_member's_sign": {"agree": 2, "disagree": 0}, "on_each_pair's_order": {"agree": 1, "disagree": 0}}, "all methods": {"on_each_member's_sign": {"agree": 2, "disagree": 0}, "on_each_pair's_order": {"agree": 0, "disagree": 0, "too_close_to_tell": 1}}, "HSE06-D3(BJ) against r²SCAN+rVV10": {"on_each_member's_sign": {"agree": 2, "disagree": 0}, "on_each_pair's_order": {"agree": 1, "disagree": 0}, "mean_difference": -0.07, "mean_absolute_difference_as_percent_of_the_mean_size": 2.6, "mean_absolute_difference_in_changes_between_members_as_percent_of_their_mean_size": 42.9}, "rev-vdW-DF2 against r²SCAN+rVV10": {"on_each_member's_sign": {"agree": 2, "disagree": 0}, "on_each_pair's_order": {"agree": 1, "disagree": 0}, "mean_difference": -0.215, "mean_absolute_difference_as_percent_of_the_mean_size": 7.8, "mean_absolute_difference_in_changes_between_members_as_percent_of_their_mean_size": 64.3}, "RPBE against r²SCAN+rVV10": {"on_each_member's_sign": {"agree": 2, "disagree": 0}, "on_each_pair's_order": {"agree": 0, "disagree": 0, "too_close_to_tell": 1}, "mean_difference": -0.225, "mean_absolute_difference_as_percent_of_the_mean_size": 8.2, "mean_absolute_difference_in_changes_between_members_as_percent_of_their_mean_size": 107.1}}}, {"quantity": "the largest rise on the whole way from the reactants to the products, any desorption included, in eV", "methods_and_checks": ["Plane-wave PAW DFT on slabs in the DFT code, with no zero-point terms. A learned potential proposed the structures, r²SCAN+rVV10 converged them, and any other method is a single point on those. This sort of step missed our check against measurements. Against 6 measured barriers to the desorption of H₂ from Si, Ge and diamond, and of HCl and HBr from Ge, with zero-point terms added and the lowest of our mechanisms for each, r²SCAN+rVV10 was off by 0.33 eV on average (15% of their mean size), and too high in 4. On the same structures the error was 0.34 eV (15%) in HSE06-D3(BJ), 0.43 eV (19%) in rev-vdW-DF2, 0.49 eV (21%) in RPBE. Of 8 differences over 0.3 eV between those cases, r²SCAN+rVV10 had the right sign in 8, and was off by 0.63 eV (39%) on average. Most of the references rest on desorption peaks with an assumed prefactor, and are uncertain by about 15%. The largest misses, on diamond, are each for one mechanism. RPBE has no dispersion term, so can put a state that dispersion binds, as it does a large adsorbed molecule, far too high. The methods' agreement is therefore also counted without it."], "members": [{"member": "Cl* + H* → HCl(g), at the two atoms of one dimer (Si–Cl and Si–H)", "note": "Its own record lists a doubt.", "r²SCAN+rVV10": 3.03, "HSE06-D3(BJ)": 2.99, "rev-vdW-DF2": 2.77, "RPBE": 2.51}, {"member": "H* + H* → H₂(g), at the two atoms of one dimer (Si–H and Si–H)", "r²SCAN+rVV10": 2.67, "HSE06-D3(BJ)": 2.63, "rev-vdW-DF2": 2.5, "RPBE": 2.52}], "agreement": {"margin": 0.03, "all methods but RPBE": {"on_each_member's_sign": {"agree": 2, "disagree": 0}, "on_each_pair's_order": {"agree": 1, "disagree": 0}}, "all methods": {"on_each_member's_sign": {"agree": 2, "disagree": 0}, "on_each_pair's_order": {"agree": 0, "disagree": 0, "too_close_to_tell": 1}}, "HSE06-D3(BJ) against r²SCAN+rVV10": {"on_each_member's_sign": {"agree": 2, "disagree": 0}, "on_each_pair's_order": {"agree": 1, "disagree": 0}, "mean_difference": -0.04, "mean_absolute_difference_as_percent_of_the_mean_size": 1.4, "mean_absolute_difference_in_changes_between_members_as_percent_of_their_mean_size": 0.0}, "rev-vdW-DF2 against r²SCAN+rVV10": {"on_each_member's_sign": {"agree": 2, "disagree": 0}, "on_each_pair's_order": {"agree": 1, "disagree": 0}, "mean_difference": -0.215, "mean_absolute_difference_as_percent_of_the_mean_size": 7.5, "mean_absolute_difference_in_changes_between_members_as_percent_of_their_mean_size": 25.0}, "RPBE against r²SCAN+rVV10": {"on_each_member's_sign": {"agree": 2, "disagree": 0}, "on_each_pair's_order": {"agree": 0, "disagree": 0, "too_close_to_tell": 1}, "mean_difference": -0.335, "mean_absolute_difference_as_percent_of_the_mean_size": 11.8, "mean_absolute_difference_in_changes_between_members_as_percent_of_their_mean_size": 102.8}}}, {"quantity": "the reaction energy, in eV", "methods_and_checks": ["Plane-wave PAW DFT on slabs in the DFT code, with no zero-point terms. A learned potential proposed the structures, r²SCAN+rVV10 converged them, and any other method is a single point on those. This sort of step missed our check against measurements. Against 6 measured barriers to the desorption of H₂ from Si, Ge and diamond, and of HCl and HBr from Ge, with zero-point terms added and the lowest of our mechanisms for each, r²SCAN+rVV10 was off by 0.33 eV on average (15% of their mean size), and too high in 4. On the same structures the error was 0.34 eV (15%) in HSE06-D3(BJ), 0.43 eV (19%) in rev-vdW-DF2, 0.49 eV (21%) in RPBE. Of 8 differences over 0.3 eV between those cases, r²SCAN+rVV10 had the right sign in 8, and was off by 0.63 eV (39%) on average. Most of the references rest on desorption peaks with an assumed prefactor, and are uncertain by about 15%. The largest misses, on diamond, are each for one mechanism. RPBE has no dispersion term, so can put a state that dispersion binds, as it does a large adsorbed molecule, far too high. The methods' agreement is therefore also counted without it."], "members": [{"member": "Cl* + H* → HCl(g), at the two atoms of one dimer (Si–Cl and Si–H)", "note": "Its own record lists a doubt.", "r²SCAN+rVV10": 3.03, "HSE06-D3(BJ)": 2.99, "rev-vdW-DF2": 2.77, "RPBE": 2.46}, {"member": "H* + H* → H₂(g), at the two atoms of one dimer (Si–H and Si–H)", "r²SCAN+rVV10": 2.17, "HSE06-D3(BJ)": 2.15, "rev-vdW-DF2": 1.91, "RPBE": 1.79}], "agreement": {"margin": 0.03, "all methods but RPBE": {"on_each_member's_sign": {"agree": 2, "disagree": 0}, "on_each_pair's_order": {"agree": 1, "disagree": 0}}, "all methods": {"on_each_member's_sign": {"agree": 2, "disagree": 0}, "on_each_pair's_order": {"agree": 1, "disagree": 0}}, "HSE06-D3(BJ) against r²SCAN+rVV10": {"on_each_member's_sign": {"agree": 2, "disagree": 0}, "on_each_pair's_order": {"agree": 1, "disagree": 0}, "mean_difference": -0.03, "mean_absolute_difference_as_percent_of_the_mean_size": 1.2, "mean_absolute_difference_in_changes_between_members_as_percent_of_their_mean_size": 2.3}, "rev-vdW-DF2 against r²SCAN+rVV10": {"on_each_member's_sign": {"agree": 2, "disagree": 0}, "on_each_pair's_order": {"agree": 1, "disagree": 0}, "mean_difference": -0.26, "mean_absolute_difference_as_percent_of_the_mean_size": 10.0, "mean_absolute_difference_in_changes_between_members_as_percent_of_their_mean_size": 0.0}, "RPBE against r²SCAN+rVV10": {"on_each_member's_sign": {"agree": 2, "disagree": 0}, "on_each_pair's_order": {"agree": 1, "disagree": 0}, "mean_difference": -0.475, "mean_absolute_difference_as_percent_of_the_mean_size": 18.3, "mean_absolute_difference_in_changes_between_members_as_percent_of_their_mean_size": 22.1}}}]}